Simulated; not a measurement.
{"formula": "V2CrNi9", "space_group": "P4/mmm", "property": "magnetic moments under pressure", "method": {"name": "r²SCAN, from cells of slightly less and more volume with the shape and atoms relaxed, at 0 K", "program": "dft", "known_error": "In our tests of r²SCAN on three strongly magnetic metals, the net moment's fall with pressure was within 12% of the measured one in two of them, but three times too small in YFe₂, and in 29 crystals whose d ln m/d ln V was 1 or more, another meta-GGA found no magnetic order in half, and typically differed by a factor of two in the rest."}, "notes": ["The remaining notes are on the crystal's structure and ground state.", "r²SCAN puts the magnetic metals Cr, Fe and Co too low in energy beside many of their compounds, so one that has been made can seem unstable, most of all where that element is among its competing phases.", "r²SCAN can give a metal moments that are too large, or that the real one lacks, and can choose the wrong order."], "structure": {"cell": {"a": 3.535, "c": 10.553}, "sites": [["V", "2g", 0, 0, 0.3296], ["Cr", "1a", 0, 0, 0], ["Ni", "1c", 0.5, 0.5, 0], ["Ni", "2e", 0, 0.5, 0.5], ["Ni", "2h", 0.5, 0.5, 0.3369], ["Ni", "4i", 0, 0.5, 0.1729]], "relaxed_in": "r²SCAN", "starting_structure": "a calculated one from the Alexandria database"}, "values": {"log_moment_slope_with_log_volume": 0.86, "hydrostatic_bulk_modulus_GPa": 218}, "ground_state": {"method": "r²SCAN", "program": "dft", "energy_above_hull_meV_per_atom": 28, "magnetic_order": "ferromagnetic"}, "notes_on_the_results": {"notes": ["With 2% less and more volume (steps of 0.02 in ln V), and the shape and atoms relaxed, in the same magnetic order, the pressure changes by +4.57 and −4.15 GPa, which is a bulk modulus of 218 GPa. Each 1% of volume changes a by 0.33% and c by 0.33%.", "The integral of the spin density's size, which is 0.45 μB per atom, changes by −1.60% when squeezed and by +1.85% when stretched, so d ln m/d ln V is 0.86. The net moment changes by −0.006 and +0.007 μB per formula unit."]}, "run_times": {"this_property": ["r²SCAN relaxation in a fixed cell, 7 runs (12 atoms, 726 k-points, spin-polarised): from 31 s (1 step) to 52 s (4 steps) on 16 vCPUs, summing to 4.8 min."]}}